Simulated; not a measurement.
{"material": "amorphous SiO₂/largely crystalline HfO₂ with an oxide layer of 50% Ce and 50% Cs, at 3.6×10¹⁴ cations/cm²", "family": "thinner and thicker dipole layers between amorphous silica and largely crystalline hafnia", "design": {"dopant": "Ce", "codopant": "Cs", "share": 50, "cations": 4}, "added_cations_1e14_per_cm2": {"Ce": 1.81, "Cs": 1.81}, "method": "Learned potentials made this structure. NEP89 quenched the two films, and PET-MAD relaxed them, and then, with every mass set to 25 u, melted the middle of the stack at 5000 K, held it at 3200 K for 4.5 ps, cooled it to 1400 K in 9 ps and then to 100 K, and relaxed it. r²SCAN at 500 eV (PAW, Γ point, dipole correction) then relaxed it for up to 12 steps, towards 0.12 eV/Å. Atoms tagged 0 stayed where the potentials put them, and those tagged 2 moved as one body. The undoped stacks' and crystalline oxides' values were calculated beforehand in the DFT code, with the same PAW files. A threshold shift is the vacuum step of a blank, which is the same stack with a layer of HfO₂, less this stack's. The blank's layer has as many cations as this one. What HSE06 adds to the blank is taken from a blank with eight. No cell was tested for whether bonds still join the silica to the hafnia.", "check_against_measurements": "At this dose the method failed its check. With La, Al and Y, mean shifts from the blank were 0.165 V off, where predicting no shift gives 0.166, though the three came out in the measured order. From the stack with no layer, which wasn't the check's zero, they were 0.05 V off. The measured values were interpolated or scaled from other doses, and the other elements and quantities are unchecked at this one. No measured shift was compared for Ce. No measured shift was compared for Cs.", "limits": "There is no silicon channel, gate metal or fixed charge, and the layer was put at the interface by hand. The potentials have no explicit long-range electrostatics. PET-MAD's energies favour large dipoles more than r²SCAN's do, so it probably exaggerates differences between layers. The slab's free faces can set its gap. The melt's height is fixed by an assumed volume for each oxide, which the added thickness mostly repeats.", "note": "This is one small glass. Its step scatters from glass to glass by 0.6 to 1.2 V, depending on the layer, so only the mean of many is a prediction. A state's shares are as the DFT code divides it among the atoms, and another division would give other shares.", "zero_of_the_shifts": "The blank only adds HfO₂ to HfO₂, which should shift nothing, yet its vacuum step lies 0.21 ± 0.05 V from that of the stack with no layer, for an unknown cause. So the zero of these shifts is unsure by about that much, and those from the blank were mostly more negative than the measured ones.", "threshold_shift_of_all_cells_V": {"mean": -0.886, "standard_error": 0.075, "cells": 119, "mean_from_the_stack_with_no_layer": -0.658}, "r2SCAN": {"vacuum_step_hafnia_less_silica_eV": -1.311, "slab_gap_eV": 0.849, "highest_filled_state_shares": {"O": 0.94, "Si": 0.05, "Hf": 0.0, "Cs": 0.0, "Ce": 0.0}, "lowest_empty_state_shares": {"O": 0.04, "Si": 0.0, "Hf": 0.0, "Cs": 0.0, "Ce": 0.96}, "threshold_shift_V": -0.26, "largest_force_left_eV_per_angstrom": 1.138, "dopants": {"Ce": {"effective_coordination_number": 3.72, "oxygen_bond_angstrom": 2.137, "share_of_its_oxygens_on_Si": 0.25, "share_of_its_oxygens_on_Hf": 0.75}, "Cs": {"effective_coordination_number": 6.25, "oxygen_bond_angstrom": 3.0, "share_of_its_oxygens_on_Si": 0.54, "share_of_its_oxygens_on_Hf": 0.46}}, "Si_O_Si_bridges": 47, "oxygens_on_one_Si": 3, "O_O_bonds": 0}, "structure_from_the_learned_potentials": {"cell_angstrom": [10.5, 10.5, 28.0], "elements": "O O O O O Si Si O O O O O O O Si O O Si O O O Si Si Si Si O O Si O O O Si O Si O O O O O O O Si O O O Si O Si O O Si Si O O Si O Si O O Si Si O O O Si O Si O O Si O Si Hf Hf Hf Hf Hf O O O O Hf O O Hf O Hf Hf Hf O O O O Hf O Hf O O O O O O O O O O O O O O O Hf Hf O Hf O Hf O O O Hf O Hf O O O O Hf O Hf O Hf Hf Hf O O O O O O O O O Hf Cs O O O O Ce Cs Ce O", "tags": "111011110011111000011110100010110000011011011000010000010010110001100001212121212122212122111222111222212211211212212212111122111111212212212211111111111", "positions_angstrom": [[3.372, 8.621, 12.798], [2.463, 7.921, 10.459], [2.249, 4.622, 9.975], [6.349, 4.383, 5.715], [6.934, 8.912, 9.303], [3.294, 7.381, 11.722], [2.038, 4.611, 11.578], [4.815, 6.927, 11.376], [3.03, 7.819, 6.067], [0.044, 4.913, 8.445], [10.406, 0.246, 9.949], [8.013, 9.989, 11.661], [1.064, 10.041, 18.663], [6.55, 4.96, 11.468], [2.815, 10.116, 13.287], [4.617, 9.996, 6.235], [5.6, 1.878, 5.721], [1.66, 4.864, 8.502], [2.139, 3.711, 7.469], [2.503, 6.031, 12.238], [2.761, 10.181, 14.884], [6.88, 3.379, 11.414], [2.48, 9.097, 9.345], [7.954, 4.515, 5.979], [6.281, 6.433, 10.82], [3.749, 8.804, 8.416], [10.024, 2.492, 7.401], [2.183, 3.877, 5.848], [6.68, 2.843, 9.894], [4.959, 3.397, 7.794], [1.375, 10.276, 12.48], [9.934, 3.148, 11.35], [3.728, 3.622, 5.418], [8.817, 10.15, 6.115], [9.662, 0.844, 5.383], [1.021, 2.878, 5.253], [1.15, 9.013, 8.414], [5.674, 2.662, 12.34], [7.444, 7.404, 11.372], [2.187, 6.271, 7.906], [8.415, 3.181, 12.086], [4.133, 2.25, 11.79], [5.723, 0.973, 8.194], [9.402, 8.462, 9.831], [2.402, 0.038, 10.166], [6.803, 7.678, 8.266], [1.872, 5.429, 5.44], [10.202, 9.527, 8.898], [5.679, 7.827, 7.097], [3.765, 0.908, 12.68], [5.149, 3.364, 6.167], [10.038, 2.383, 5.773], [9.385, 9.998, 7.616], [8.171, 4.303, 7.594], [5.798, 0.552, 6.612], [4.26, 2.136, 10.169], [9.48, 3.697, 8.343], [8.848, 3.365, 5.233], [0.511, 1.949, 11.585], [4.233, 8.568, 6.902], [7.973, 8.83, 10.633], [9.392, 3.157, 9.839], [7.244, 10.468, 6.232], [8.555, 5.945, 5.462], [9.135, 7.288, 6.182], [3.029, 3.417, 12.133], [5.396, 2.348, 8.99], [8.223, 7.359, 7.541], [0.26, 7.228, 6.36], [1.817, 6.752, 6.395], [8.934, 8.699, 5.38], [1.054, 0.498, 11.037], [0.913, 1.343, 22.331], [5.246, 4.88, 18.642], [3.508, 3.093, 21.246], [10.46, 8.326, 18.587], [8.756, 6.593, 21.223], [6.282, 3.073, 18.874], [2.391, 4.842, 20.95], [6.621, 8.387, 17.076], [7.636, 4.844, 20.938], [2.56, 3.149, 17.457], [4.878, 3.097, 22.72], [7.321, 10.087, 22.756], [6.173, 1.341, 22.342], [9.056, 10.071, 19.138], [3.509, 6.595, 21.243], [7.775, 3.078, 17.431], [8.754, 10.093, 21.222], [2.065, 3.091, 22.767], [9.038, 6.55, 19.003], [3.875, 4.888, 17.144], [1.074, 6.581, 18.897], [6.173, 4.843, 22.339], [10.123, 3.093, 22.698], [0.917, 4.84, 22.333], [9.089, 8.44, 17.133], [1.532, 1.374, 17.059], [3.854, 8.229, 17.041], [4.918, 1.349, 20.761], [4.918, 8.343, 20.759], [7.322, 6.593, 22.754], [2.064, 6.593, 22.76], [3.74, 10.188, 18.8], [7.637, 8.342, 20.935], [10.165, 1.346, 20.741], [6.297, 10.103, 18.949], [1.079, 3.094, 18.872], [10.166, 8.347, 20.743], [6.285, 6.66, 18.86], [4.095, 1.772, 16.824], [6.174, 8.34, 22.338], [7.787, 6.645, 17.36], [7.321, 3.094, 22.756], [0.917, 8.344, 22.33], [3.769, 6.619, 19.119], [3.506, 10.096, 21.242], [4.877, 10.096, 22.714], [9.055, 3.097, 19.084], [2.062, 10.094, 22.763], [2.486, 9.966, 17.074], [8.155, 6.346, 15.268], [5.131, 1.364, 18.609], [6.694, 4.881, 17.206], [10.124, 6.594, 22.697], [4.877, 6.595, 22.719], [10.357, 3.334, 14.539], [5.172, 8.368, 18.588], [1.4, 4.86, 17.044], [2.555, 6.568, 17.508], [6.472, 0.099, 14.734], [10.454, 4.811, 18.617], [8.754, 3.094, 21.223], [0.015, 1.32, 18.587], [2.39, 1.345, 20.948], [10.165, 4.841, 20.745], [9.095, 1.251, 17.168], [2.392, 8.347, 20.95], [4.916, 4.848, 20.76], [1.367, 8.237, 16.961], [10.121, 10.099, 22.696], [7.637, 1.342, 20.945], [7.444, 3.045, 15.331], [7.798, 10.073, 17.571], [9.413, 0.277, 14.111], [3.746, 3.057, 19.097], [0.401, 4.412, 11.814], [6.601, 1.283, 17.128], [9.186, 4.684, 17.053], [9.119, 4.67, 14.686], [5.887, 7.856, 14.247], [5.694, 1.76, 15.022], [6.329, 6.394, 9.203]]}, "structure_after_r2SCAN": {"cell_angstrom": [10.5, 10.5, 28.0], "elements": "O O O O O Si Si O O O O O O O Si O O Si O O O Si Si Si Si O O Si O O O Si O Si O O O O O O O Si O O O Si O Si O O Si Si O O Si O Si O O Si Si O O O Si O Si O O Si O Si Hf Hf Hf Hf Hf O O O O Hf O O Hf O Hf Hf Hf O O O O Hf O Hf O O O O O O O O O O O O O O O Hf Hf O Hf O Hf O O O Hf O Hf O O O O Hf O Hf O Hf Hf Hf O O O O O O O O O Hf Cs O O O O Ce Cs Ce O", "tags": "111011110011111000011110100010110000011011011000010000010010110001100001212121212122212122111222111222212211211212212212111122111111212212212211111111111", "positions_angstrom": [[3.476, 8.691, 12.594], [2.329, 7.956, 10.413], [2.357, 4.667, 9.937], [6.349, 4.383, 5.715], [6.887, 8.929, 9.275], [3.277, 7.428, 11.583], [2.089, 4.668, 11.53], [4.766, 7.061, 11.107], [3.03, 7.819, 6.067], [0.044, 4.913, 8.445], [10.442, 0.234, 9.948], [7.879, 10.038, 11.616], [1.088, 9.686, 18.213], [6.297, 5.03, 11.439], [2.89, 10.145, 13.077], [4.617, 9.996, 6.235], [5.6, 1.878, 5.721], [1.66, 4.864, 8.502], [2.139, 3.711, 7.469], [2.588, 6.087, 12.206], [2.853, 10.049, 14.66], [6.827, 3.5, 11.32], [2.48, 9.119, 9.302], [7.954, 4.515, 5.979], [6.233, 6.482, 10.723], [3.749, 8.804, 8.416], [10.024, 2.492, 7.401], [2.183, 3.877, 5.848], [6.667, 2.913, 9.822], [4.959, 3.397, 7.794], [1.482, 10.393, 12.289], [10.046, 3.179, 11.439], [3.728, 3.622, 5.418], [8.817, 10.15, 6.115], [9.662, 0.844, 5.383], [1.021, 2.878, 5.253], [1.15, 9.013, 8.414], [5.705, 2.671, 12.27], [7.409, 7.417, 11.315], [2.187, 6.271, 7.906], [8.336, 3.502, 11.932], [4.16, 2.332, 11.743], [5.723, 0.973, 8.194], [9.356, 8.505, 9.842], [2.509, 0.102, 9.993], [6.803, 7.678, 8.266], [1.872, 5.429, 5.44], [10.202, 9.527, 8.898], [5.679, 7.827, 7.097], [3.87, 0.945, 12.613], [5.149, 3.364, 6.167], [10.038, 2.383, 5.773], [9.385, 9.998, 7.616], [8.171, 4.303, 7.594], [5.798, 0.552, 6.612], [4.246, 2.181, 10.134], [9.48, 3.697, 8.343], [8.848, 3.365, 5.233], [0.897, 2.168, 11.188], [4.233, 8.568, 6.902], [7.91, 8.868, 10.6], [9.466, 3.156, 9.86], [7.244, 10.468, 6.232], [8.555, 5.945, 5.462], [9.135, 7.288, 6.182], [3.114, 3.517, 12.149], [5.388, 2.356, 8.97], [8.223, 7.359, 7.541], [0.26, 7.228, 6.36], [1.817, 6.752, 6.395], [8.934, 8.699, 5.38], [1.206, 0.646, 10.84], [0.955, 0.986, 21.827], [5.308, 4.54, 18.155], [3.549, 2.736, 20.742], [10.473, 7.978, 18.076], [8.798, 6.236, 20.719], [6.332, 2.745, 18.466], [2.433, 4.485, 20.447], [6.646, 7.963, 16.62], [7.678, 4.487, 20.434], [2.63, 2.805, 16.959], [4.92, 2.74, 22.216], [7.362, 9.73, 22.252], [6.214, 0.984, 21.838], [9.076, 9.712, 18.599], [3.55, 6.238, 20.739], [7.83, 2.72, 17.032], [8.796, 9.736, 20.718], [2.106, 2.734, 22.263], [9.099, 6.154, 18.45], [3.949, 4.559, 16.65], [1.121, 6.221, 18.393], [6.215, 4.486, 21.836], [10.164, 2.736, 22.194], [0.959, 4.483, 21.829], [9.129, 8.084, 16.597], [1.597, 1.035, 16.617], [3.893, 7.894, 16.582], [4.959, 0.992, 20.257], [4.96, 7.986, 20.255], [7.363, 6.236, 22.25], [2.105, 6.236, 22.256], [3.774, 9.862, 18.365], [7.679, 7.985, 20.431], [10.206, 0.989, 20.237], [6.317, 9.742, 18.391], [1.141, 2.757, 18.377], [10.207, 7.99, 20.239], [6.339, 6.295, 18.394], [4.232, 1.487, 16.313], [6.216, 7.983, 21.834], [7.834, 6.309, 16.84], [7.363, 2.737, 22.252], [0.958, 7.987, 21.827], [3.813, 6.262, 18.623], [3.548, 9.739, 20.738], [4.919, 9.739, 22.21], [9.12, 2.742, 18.613], [2.104, 9.736, 22.26], [2.518, 9.614, 16.69], [8.208, 5.925, 14.826], [5.177, 1.042, 18.158], [6.801, 4.51, 16.746], [10.165, 6.237, 22.193], [4.919, 6.238, 22.215], [10.263, 2.774, 13.208], [5.22, 7.995, 18.121], [1.465, 4.504, 16.511], [2.594, 6.218, 17.012], [6.893, -0.475, 14.782], [10.526, 4.446, 18.112], [8.796, 2.737, 20.719], [0.044, 0.97, 18.094], [2.431, 0.988, 20.444], [10.207, 4.484, 20.241], [9.158, 0.921, 16.654], [2.434, 7.99, 20.446], [4.957, 4.491, 20.256], [1.396, 7.895, 16.483], [10.163, 9.742, 22.192], [7.678, 0.985, 20.441], [7.525, 2.628, 14.876], [7.79, 9.717, 16.962], [9.644, -0.33, 13.859], [3.788, 2.701, 18.6], [0.458, 4.586, 11.705], [6.664, 1.011, 16.745], [9.345, 4.12, 16.479], [9.129, 4.157, 14.23], [5.766, 7.373, 14.011], [5.936, 1.232, 14.635], [6.381, 6.357, 9.128]]}, "run_times": ["melt and quench of 2 cells with the learned potential PET-MAD, 64 runs (153 atoms): 3,071 to 5,132 s each on 4 vCPUs (AMD EPYC, Intel Xeon).", "r²SCAN relaxation, 125 runs (153 atoms): 310 to 4,930 s each on 16 vCPUs (AMD EPYC, Intel Xeon).", "HSE06 single point, 4 runs (153 atoms): 398 to 984 s each on 16 vCPUs (AMD EPYC, Intel Xeon).", "r²SCAN relaxation, with no result as it passed its time limit: 21,604 s on 16 vCPUs (AMD EPYC)."]}